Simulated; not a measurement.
{"property": "hyperfine couplings of a paramagnetic defect, as ESR and ENDOR would see them", "host": "hexagonal La₂O₃", "formula": "La2O3", "defect": "Co on a site of La", "symbol": "Co_La", "charge": -1, "spin_S": "3/2", "method": "Every coupling is calculated by DFT, and not measured, in the plane-wave PAW program VASP 6.6.1 (a patched build), with the tensors as in Szász, Hornos, Marsman and Gali (Phys. Rev. B 88, 075202). Each is under its method's name: the screened hybrid HSE06; DD-PBE0, an unscreened hybrid with a share of 1/ε∞ = 0.225 of exact exchange (with ε∞ from r²SCAN in our DFT code); the meta-GGA r²SCAN; or the GGA PBEsol. With less exact exchange a trapped carrier tends to spread further. The cell has 120 sites, on r²SCAN's lattice from our DFT code, with the Γ point alone, a cutoff of 400 eV and the PAW files Co_pv, La_GW and O. The starting structure and the spin came from an earlier search over sites, shapes and spins, in r²SCAN and HSE06 in our DFT code. HSE06 relaxed it at that spin, aiming at forces under 0.05 eV/Å. Each method was then made self-consistent at that one structure and spin, from HSE06's orbitals. The contact term includes VASP's perturbative term for the core's polarisation at Co and O, which VASP finds with a GGA's potential in every method. It leaves out the frozen core's polarisation at La. No quadrupole coupling is given for La, as the field gradient there depends too much on the PAW file or on spin–orbit coupling. No zero-field splitting is given, since this method can't give one for spins on heavier atoms or on separate anions. The calculation is scalar-relativistic, with no spin–orbit coupling, and so has no g shift and no orbital term. It has no vibrations either. Nuclear spins, moments and abundances are from EasySpin's table, after Stone (IAEA INDC(NDS)-0658 and 0650).", "lab_check": "For transition-metal guests' own nuclei, the method missed its check against 28 measured couplings: HSE06's median error in a coupling's size was 39%, with 8 within 30%. DD-PBE0's was 39%, r²SCAN's 51% and PBEsol's 48%. Even the 16 d³ and d⁵ ions of V to Fe, which have little orbital moment, were all too small in size in HSE06, by 30 to 57%. The 5 d⁷ and d⁸ ions of Co, Ni and Cu, whose orbital term is left out, were all too large, by 15 to 216%. For nuclei other than transition-metal guests' own, the method passed its check against 73 measured couplings of 45 centres: HSE06's median error in a coupling's size was 7%, with 65 within 30%. DD-PBE0's was 7%, r²SCAN's 10% and PBEsol's 19%. HSE06's median error in 16 measured quadrupole couplings' sizes was 8%, and 58 of 71 centres had the point group of their source's model. Signs weren't checked, and many of the measured values were read from abstracts or from others' tables. Another 8 measured centres have no finished calculation.", "known_error": "In tests in HSE06 on a few centres, the largest coupling of the atom with the most spin changed by up to 7% in a cell twice as large (5 centres, in SiC, AlN, Si₃N₄ and HfO₂), by up to 3% with a higher cutoff and finer grids (9 centres), and by under 1% when relaxed further (10). In the first two of those tests, weaker couplings changed by up to 11% and 6%. All of those were at the Γ point. For five more centres in smaller cells of InGaZnO₄, In₂O₃ and ZnO, three of them at a mean-value point, the higher cutoff and finer grids changed none by over 4%. In narrower gaps the spin reaches further, and the errors are larger: for Se⁺ in Si, in PBEsol, 512 sites on a mesh changed the nearest Si's coupling by about 20%, and a weaker one by over a factor of two. Each PAW file was tested on a few small radicals or free ions, against all-electron X2C in PySCF in the same functional, with the coupling's operator by our own code. Each isotope below has VASP's error in a for the worst test with s-like spin, and for the worst with pure p or d spin, whose a comes from polarisation alone, where there was such a test. Those errors are percentages of the all-electron HSE06 value, and a positive one lies on the side away from zero. With p or d spin, much of r²SCAN's and PBEsol's difference from HSE06 in a is this error in the core's treatment, so b and the atoms' spins compare the functionals more fairly. The field gradients weren't tested in that way. Quadrupole couplings of B, Zn, Ga, Ge and In may be somewhat off. Searching 47 defects again, with three times the random moves, found a state that was over 0.1 eV lower at 5 of their 154 stable charges (3%), all in oxides.", "definitions": "Couplings are for H = S·A·I, with the state's whole spin S, and include the sign of the isotope's magnetic moment. The isotropic part a is the contact term. The axial part b is half of the dipolar principal value of largest size, so an axial tensor has a + 2b along its axis and a − b across it. At g = 2, 28.0 MHz splits a line by 1 mT. Vzz is the electric field gradient's principal value of largest size, and η is |Vxx − Vyy|/|Vzz|. In the methods other than HSE06, b and Vzz are from the principal values whose axes lie nearest to HSE06's. An atom's spin is the net spin, in electrons, of all the space that is nearer to it than to any other atom, so a vacancy's is shared among its neighbours. The parts by angular momentum are those within its PAW sphere, which misses much of a diffuse orbital and can take in some of a neighbour's. Places are in Å from the defect's middle. They and the axes are in the Cartesian frame of the primitive cell below. A small v is a vacancy.", "notes": ["Spin lies in the d shell of Co. Except in high-spin d⁵ and octahedral d³, the missing orbital term can change its couplings by up to a factor of three, or even their sign."], "structure_in_HSE06": {"in_words": "One Co lies 0.82 Å from a 7-fold site of La, with 4 O at 2.00 to 2.08 Å.", "atoms_as_element_x_y_z_spin": ["Co 0.00 0.00 0.00 2.73", "O 0.00 -2.00 0.11 0.06", "O 1.73 1.00 0.12 0.06", "O -1.73 1.00 0.12 0.06", "O 0.00 0.01 -2.08 0.06", "La 0.00 -2.30 -2.36 0.00", "La -2.01 1.15 -2.36 0.00", "La 2.01 1.15 -2.36 0.00", "O -2.25 -1.31 2.42 0.00", "O 2.25 -1.31 2.42 0.00", "O 0.00 2.63 2.40 0.00"]}, "spin_on_all_atoms_by_element": {"HSE06": {"Co": 2.73, "La": 0.02, "O": 0.25}, "DD-PBE0": {"Co": 2.72, "La": 0.02, "O": 0.26}, "r²SCAN": {"Co": 2.64, "La": 0.03, "O": 0.34}, "PBEsol": {"Co": 2.51, "La": 0.04, "O": 0.45}}, "isotopes": {"⁵⁹Co": {"I": "7/2", "γ/2π_MHz/T": 10.077, "Q_barn": 0.42, "natural_abundance_percent": 100.0, "tests_on_radicals": {"with pure d spin": {"all_electron_a_in_HSE06_MHz": -307, "VASP's_error_percent": {"HSE06": 6, "r²SCAN": 34, "PBEsol": 7}}}}, "¹⁷O": {"I": "5/2", "γ/2π_MHz/T": -5.774, "Q_barn": -0.0256, "natural_abundance_percent": 0.038, "tests_on_radicals": {"with s-like spin": {"all_electron_a_in_HSE06_MHz": -275, "VASP's_error_percent": {"HSE06": 3, "r²SCAN": 15, "PBEsol": 6}}, "with pure p spin": {"all_electron_a_in_HSE06_MHz": -58.8, "VASP's_error_percent": {"HSE06": 5, "r²SCAN": 69, "PBEsol": 19}}, "VASP's_error_in_b_in_HSE06_percent": 2}}, "¹³⁹La": {"I": "7/2", "γ/2π_MHz/T": 6.061, "Q_barn": 0.2, "natural_abundance_percent": 99.91, "tests_on_radicals": {"with pure d spin": "none", "with s-like spin": {"all_electron_a_in_HSE06_MHz": 2920, "VASP's_error_percent": {"HSE06": -8, "r²SCAN": -11, "PBEsol": -17}}, "VASP's_error_in_b_in_HSE06_percent": -2}}}, "about_the_shells": "No symmetry was imposed on the runs. The approximate point group has those of the crystal's operations that keep the nearby atoms within 0.07 Å (0.2 Å in a flexible network, if its bonds match), and the main spins and their couplings within 15%, in HSE06 or on a mesh if one was run. Spins and tensors are averaged over it, since the supercell and its k-point often have less symmetry than the defect. Where they split like nuclei by more than that, the group found is too low. A shell is the nuclei of one element that lie about as far from the defect's middle and whose principal values match within about 5% of the largest, by symmetry or by chance. Its values are their mean, and its place, neighbours and axis are those of one of them. Only the defect's own atoms, those with the most spin and the most strongly coupled are given, and none that lies nearly as close to the defect's image in the next cell. The values are for one frozen structure, whose spin can be gathered on fewer atoms than ESR finds. A real centre that hops or tunnels between like distortions shows their average, and one on another of the host's sites may differ.", "approximate_point_group": "C3v", "shells": [{"nucleus": "⁵⁹Co", "count": 1, "role": "the defect's own and the one with the most spin in HSE06", "place_Å": "0.00 0.00 0.00", "neighbours": "4 O at 2.00 to 2.08 Å", "spin_on_each_atom": {"HSE06": 2.731, "DD-PBE0": 2.717, "r²SCAN": 2.638, "PBEsol": 2.514}, "spin_in_its_sphere_in_HSE06": {"s": 0.016, "p": 0.036, "d": 2.631}, "isotropic_a_MHz": {"HSE06": -117, "DD-PBE0": -115, "r²SCAN": -91.4, "PBEsol": -82.5}, "core's_part_of_a_in_HSE06_MHz": -228, "axial_b_MHz": {"HSE06": -44.3, "DD-PBE0": -44.4, "r²SCAN": -47.9, "PBEsol": -53.7}, "principal_values_in_HSE06_MHz": [-206, -73.0, -73.0], "axis_of_b_in_HSE06": "0.00 0.00 1.00", "quadrupole_coupling_eQVzz/h_MHz": {"HSE06": -91.3, "DD-PBE0": -92.1, "r²SCAN": -105, "PBEsol": -132}, "η_in_HSE06": 0.0}, {"nucleus": "¹⁷O", "count": 1, "place_Å": "0.00 0.01 -2.08", "from_the_nearest_atom_with_the_most_spin_Å": 2.08, "neighbours": "1 Co at 2.08 Å and 4 La at 2.33 to 3.24 Å", "spin_on_each_atom": {"HSE06": 0.055, "DD-PBE0": 0.057, "r²SCAN": 0.062, "PBEsol": 0.075}, "spin_in_its_sphere_in_HSE06": {"s": 0.004, "p": 0.042}, "isotropic_a_MHz": {"HSE06": -11.3, "DD-PBE0": -11.3, "r²SCAN": -12.6, "PBEsol": -11.1}, "core's_part_of_a_in_HSE06_MHz": 2.3, "axial_b_MHz": {"HSE06": -2.83, "DD-PBE0": -2.89, "r²SCAN": -3.07, "PBEsol": -3.76}, "principal_values_in_HSE06_MHz": [-17.0, -8.49, -8.49], "axis_of_b_in_HSE06": "0.00 0.00 1.00", "quadrupole_coupling_eQVzz/h_MHz": {"HSE06": -2.66, "DD-PBE0": -2.71, "r²SCAN": -2.78, "PBEsol": -3.27}, "η_in_HSE06": 0.0}, {"nucleus": "¹⁷O", "count": 3, "place_Å": "0.00 -2.00 0.11", "from_the_nearest_atom_with_the_most_spin_Å": 2.0, "neighbours": "1 Co at 2.00 Å and 3 La at 2.43 to 2.49 Å", "spin_on_each_atom": {"HSE06": 0.06, "DD-PBE0": 0.063, "r²SCAN": 0.084, "PBEsol": 0.112}, "spin_in_its_sphere_in_HSE06": {"s": 0.003, "p": 0.042}, "isotropic_a_MHz": {"HSE06": -8.36, "DD-PBE0": -8.27, "r²SCAN": -10.5, "PBEsol": -7.9}, "core's_part_of_a_in_HSE06_MHz": 2.42, "axial_b_MHz": {"HSE06": 1.7, "DD-PBE0": 1.76, "r²SCAN": 2.23, "PBEsol": 2.74}, "principal_values_in_HSE06_MHz": [-10.9, -9.22, -4.96], "axis_of_b_in_HSE06": "0.00 -0.05 1.00", "quadrupole_coupling_eQVzz/h_MHz": {"HSE06": -2.14, "DD-PBE0": -2.18, "r²SCAN": -2.29, "PBEsol": -2.48}, "η_in_HSE06": 0.01}, {"nucleus": "¹³⁹La", "count": 6, "place_Å": "1.93 -3.32 0.80", "from_the_nearest_atom_with_the_most_spin_Å": 3.92, "neighbours": "7 O at 2.37 to 2.84 Å", "spin_on_each_atom": {"HSE06": 0.003, "DD-PBE0": 0.003, "r²SCAN": 0.004, "PBEsol": 0.005}, "spin_in_its_sphere_in_HSE06": {"d": 0.001, "f": 0.001}, "isotropic_a_MHz": {"HSE06": 2.2, "DD-PBE0": 2.35, "r²SCAN": 3.34, "PBEsol": 4.88}, "axial_b_MHz": {"HSE06": 0.31, "DD-PBE0": 0.33, "r²SCAN": 0.45, "PBEsol": 0.69}, "principal_values_in_HSE06_MHz": [2.82, 2.06, 1.72], "axis_of_b_in_HSE06": "0.84 -0.40 0.38"}, {"nucleus": "¹³⁹La", "count": 1, "place_Å": "0.00 0.02 -5.32", "from_the_nearest_atom_with_the_most_spin_Å": 5.32, "neighbours": "8 O at 2.35 to 3.24 Å", "spin_on_each_atom": {"HSE06": 0.002, "DD-PBE0": 0.002, "r²SCAN": 0.003, "PBEsol": 0.004}, "isotropic_a_MHz": {"HSE06": 1.19, "DD-PBE0": 1.19, "r²SCAN": 1.52, "PBEsol": 2.1}, "axial_b_MHz": {"HSE06": 0.35, "DD-PBE0": 0.36, "r²SCAN": 0.42, "PBEsol": 0.52}, "principal_values_in_HSE06_MHz": [1.89, 0.84, 0.84], "axis_of_b_in_HSE06": "0.00 0.00 1.00"}, {"nucleus": "¹⁷O", "count": 3, "place_Å": "2.25 -1.31 2.42", "from_the_nearest_atom_with_the_most_spin_Å": 3.55, "neighbours": "5 La at 2.41 to 2.82 Å", "spin_on_each_atom": {"HSE06": 0.002, "DD-PBE0": 0.002, "r²SCAN": 0.003, "PBEsol": 0.005}, "spin_in_its_sphere_in_HSE06": {"p": 0.002}, "isotropic_a_MHz": {"HSE06": -0.24, "DD-PBE0": -0.25, "r²SCAN": -0.33, "PBEsol": -0.38}, "core's_part_of_a_in_HSE06_MHz": 0.11, "axial_b_MHz": {"HSE06": -0.34, "DD-PBE0": -0.34, "r²SCAN": -0.37, "PBEsol": -0.44}, "principal_values_in_HSE06_MHz": [-0.92, 0.1, 0.08], "axis_of_b_in_HSE06": "0.66 -0.38 0.65", "quadrupole_coupling_eQVzz/h_MHz": {"HSE06": 1.44, "DD-PBE0": 1.43, "r²SCAN": 1.26, "PBEsol": 1.31}, "η_in_HSE06": 0.14}, {"nucleus": "¹³⁹La", "count": 3, "place_Å": "0.00 -2.30 -2.36", "from_the_nearest_atom_with_the_most_spin_Å": 3.3, "neighbours": "7 O at 2.33 to 2.81 Å", "spin_on_each_atom": {"HSE06": 0.0, "DD-PBE0": 0.0, "r²SCAN": 0.0, "PBEsol": 0.0}, "isotropic_a_MHz": {"HSE06": 0.06, "DD-PBE0": 0.09, "r²SCAN": -0.41, "PBEsol": -0.17}, "axial_b_MHz": {"HSE06": 0.27, "DD-PBE0": 0.27, "r²SCAN": 0.25, "PBEsol": 0.25}, "principal_values_in_HSE06_MHz": [0.6, -0.28, -0.13], "axis_of_b_in_HSE06": "0.00 0.72 0.69"}], "agreement_between_methods": {"about": "Each is against HSE06. The overlap is 1 − Σ|s − s′|/Σ(|s| + |s′|) over all atoms, and is 1 where their spins are the same. The counts and the mean are over the shells above that have a principal value of 5 MHz or more in HSE06, and the mean is of the changes' sizes, in the principal value whose axis lies nearest to that of HSE06's largest. DD-PBE0 has nearly HSE06's share of exact exchange in this host, so their agreement is little test.", "DD-PBE0": {"overlap_of_the_atoms'_spins": 1.0, "shells_with_the_same_sign_of_a": "3 of 3", "same_strongest_shell": true, "mean_change_in_the_largest_principal_value_percent": 1}, "r²SCAN": {"overlap_of_the_atoms'_spins": 0.97, "shells_with_the_same_sign_of_a": "3 of 3", "same_strongest_shell": true, "mean_change_in_the_largest_principal_value_percent": 15}, "PBEsol": {"overlap_of_the_atoms'_spins": 0.93, "shells_with_the_same_sign_of_a": "3 of 3", "same_strongest_shell": true, "mean_change_in_the_largest_principal_value_percent": 8}}, "host_crystal": {"space_group": "P-3m1", "primitive_cell_Å": ["3.9352 0.0000 0.0000", "-1.9676 3.4080 0.0000", "0.0000 0.0000 6.1270"], "supercell_matrix": [[2, 4, 0], [2, -2, 0], [-1, -2, -2]], "nearest_image_Å": 13.6}, "run_times": ["a rough start in PBEsol or PBEsol+U, an HSE06 relaxation, and the couplings in HSE06 and then in the three other methods, in VASP (120 atoms): 10,230 s on 16 vCPUs (Intel Xeon)."]}